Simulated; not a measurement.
{"formula": "InF3", "space_group": "R-3c", "property": "Seebeck coefficient against doping and temperature", "of": {"carriers": "holes"}, "method": {"name": "Boltzmann equation at a constant relaxation time, on r²SCAN's bands with spin–orbit coupling", "program": "The DFT code and BoltzTraP2 26.3.1"}, "notes": ["BoltzTraP2 interpolated the bands from 82 k-points that symmetry leaves distinct, and misses further points near the edges by about 2 meV.", "Each mass is that of one parabolic band with as many holes and the same conductivity or Seebeck coefficient.", "The values without an axis are for grains of all orientations side by side.", "While one sign of carrier conducts, the coefficient depends on how the relaxation time changes with energy, and not on its length. The second set of values has scattering in proportion to the density of states, which in doped crystals missed measurements by more, nearly always falling short, and sometimes had the wrong sign.", "Doping only moves the Fermi level in the static crystal's bands, which is crude at 10²¹ per cm³. Phonon drag and polarons are left out, and whether the crystal can be so doped or so heated isn't calculated.", "The remaining notes are on the crystal's structure and ground state.", "The gap of a halide in r²SCAN is typically 25 to 35% too narrow, by our tests."], "caution": "Some of these results are doubtful; see the notes after them.", "structure": {"cell": {"a": 5.294, "c": 14.604}, "sites": [["In", "6b", 0, 0, 0], ["F", "18e", 0.3667, 0, 0.25]], "relaxed_in": "r²SCAN", "starting_structure": "a measured one from the Crystallography Open Database"}, "values": {"net_doping_per_cm3": [1e+18, 1e+19, 1e+20, 1e+21], "seebeck_coefficient_microvolt_per_K": {"300 K": [797, 599, 403, 220], "600 K": [899, 700, 502, 306], "900 K": [947, 749, 550, 353]}, "seebeck_coefficient_with_scattering_by_density_of_states_microvolt_per_K": {"300 K": [680, 482, 286, 106], "600 K": [811, 613, 415, 221], "900 K": [883, 685, 486, 290]}, "seebeck_coefficient_by_axis_microvolt_per_K": {"a": {"300 K": [797, 599, 403, 220], "600 K": [896, 698, 500, 304], "900 K": [944, 746, 547, 350]}, "c": {"300 K": [797, 598, 402, 220], "600 K": [902, 704, 506, 310], "900 K": [952, 753, 555, 358]}}, "conductivity_over_relaxation_time_1e18_per_ohm_m_s": {"300 K": [0.0047, 0.047, 0.46, 4.1], "600 K": [0.0023, 0.023, 0.23, 2.2], "900 K": [0.0016, 0.016, 0.16, 1.5]}, "conductivity_over_relaxation_time_by_axis_1e18_per_ohm_m_s": {"a": {"300 K": [0.0043, 0.043, 0.42, 3.8], "600 K": [0.0021, 0.021, 0.21, 2.0], "900 K": [0.0014, 0.014, 0.14, 1.4]}, "c": {"300 K": [0.0054, 0.054, 0.53, 4.7], "600 K": [0.0027, 0.027, 0.27, 2.6], "900 K": [0.0019, 0.019, 0.19, 1.8]}}, "fermi_level_below_the_valence_band_top_eV": {"300 K": [-0.17, -0.11, -0.05, 0.01], "600 K": [-0.43, -0.31, -0.19, -0.07], "900 K": [-0.71, -0.53, -0.35, -0.17]}, "conductivity_mass_in_electron_masses": {"300 K": [6.0, 6.0, 6.1, 6.9], "600 K": [12, 12, 12, 13], "900 K": [18, 18, 18, 19]}, "seebeck_mass_in_electron_masses": {"300 K": [10, 11, 11, 11], "600 K": [12, 12, 12, 12], "900 K": [11, 11, 11, 11]}, "highest_power_factor_over_relaxation_time_1e10_W_per_m_K2_s": {"300 K": 20, "600 K": 21, "900 K": 19}, "doping_at_that_power_factor_per_cm3": {"300 K": 1e+21, "600 K": 1e+21, "900 K": 1e+21}, "seebeck_coefficient_at_that_power_factor_microvolt_per_K": {"300 K": 220, "600 K": 306, "900 K": 353}, "gap_of_these_bands_eV": 5.13}, "ground_state": {"method": "r²SCAN", "program": "dft", "energy_above_hull_meV_per_atom": 0, "magnetic_order": "none"}, "notes_on_the_results": {"notes": ["The holes are so heavy that they may hop rather than move in bands, which the calculation assumes.", "The bands have a gap of 5.13 eV, against a gap of 5.13 eV without spin–orbit coupling.", "Within 0.3 eV of their top, the valence bands have maxima at the zone-boundary point k = (0, 0.5, 1) (3 valleys), at Γ (one valley, 0.06 eV lower), at the zone-boundary point k = (0, 0.5, 1) (3 valleys, 0.08 eV lower), at Γ (one valley, shared by 2 bands, 0.12 eV lower) and further off at other points. Here k is in the reciprocal axes of the conventional cell. Valleys with a barrier of under 15 meV between them count as one.", "The highest power factor is sought among the dopings of 10¹⁷ to 10²¹ per cm³ that give the coefficient the carriers' own sign, and leave the Fermi level within 0.5 eV of the gap. At 300, 600 and 900 K it is still rising at one of those limits."], "on_the_method": {"known_error": "In our only tests with gaps over 1 eV in r²SCAN, on three oxides and TiCoSb, whose gaps reach 2.2 eV, it fell short of all 14 measured coefficients, typically by a third."}}, "run_times": {"this_property": ["r²SCAN+SOC single point with band energies, 2 runs (8 atoms, 108 k-points): 5 s (bands at 44 k-points) and 8 s (bands at 58 k-points) on 16 vCPUs (AMD EPYC).", "r²SCAN+SOC single point with band energies (8 atoms, 108 k-points, bands at 16 k-points): 11 s on 4 vCPUs (Intel Xeon).", "BoltzTraP2, band interpolation and Boltzmann transport (8 atoms, 14 bands, 82 irreducible k-points): 12 s on 4 vCPUs (AMD EPYC).", "BoltzTraP2, band interpolation and search for valleys (8 atoms, 14 bands, 82 irreducible k-points): 3 s on 4 vCPUs (AMD EPYC).", "Together these used 5.2 vCPU-minutes."]}}